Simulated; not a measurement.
{"formula": "CaPd3P2", "space_group": "C2/m", "property": "plasma frequency and Fermi velocity", "method": {"name": "r²SCAN", "program": "The DFT code and BoltzTraP2 26.3.1", "known_error": "In our tests on 28 metals, its plasma frequencies missed the measured ones by 13% in the median and were mostly too high, most of all in the magnets Fe and FeSn, at 1.7 and 2.6 times the measured."}, "notes": ["BoltzTraP2 interpolated the bands from 557 irreducible k-points. The sums over the Fermi surface are at 300 K, without spin–orbit coupling. The plasma frequency is Drude's, unscreened. All electrons are taken to have one mean free path λ, which isn't calculated. Correlations that make electrons heavier are left out."], "values": {"plasma_frequency_eV": 2.57, "rms_fermi_velocity_1e5_m_per_s": 3.32, "resistivity_times_mean_free_path_1e-16_ohm_m2": 26.3, "lowest_plasma_frequency_eV": 2.0, "highest_plasma_frequency_eV": 3.19, "resistivity_times_mean_free_path_along_best_axis_1e-16_ohm_m2": 18.6, "resistivity_times_mean_free_path_along_worst_axis_1e-16_ohm_m2": 39.7}, "structure": {"cell": {"a": 16.418, "b": 3.9, "c": 9.841, "beta": 108.85}, "sites": [["Ca", "2a", 0, 0, 0], ["Ca", "4i", 0.1489, 0, 0.6926], ["Pd", "2d", 0, 0.5, 0.5], ["Pd", "4i", 0.048, 0, 0.3223], ["Pd", "4i", 0.2297, 0, 0.3912], ["Pd", "4i", 0.3198, 0, 0.0414], ["Pd", "4i", 0.3669, 0, 0.7972], ["P", "4i", 0.2036, 0, 0.1354], ["P", "4i", 0.3671, 0, 0.552], ["P", "4i", 0.4601, 0, 0.2239]], "relaxed_in": "r²SCAN", "starting_structure": "a calculated one from the Alexandria database"}, "ground_state": {"method": "r²SCAN", "program": "dft", "energy_above_hull_meV_per_atom": 12, "magnetic_order": "none"}, "notes_on_the_results": {"notes": ["The plasma frequency is 3.19 eV along b, 2.37 at 3° from the normal to the ab plane and 2.00 at 3° from a, with a root mean square of 2.57. On their own k-mesh, these sums have 0.38 states per eV and atom at the Fermi level.", "The resistivity times λ is 18.6 × 10⁻¹⁶ Ω m² along b, 28.4 at 3° from the normal to the ab plane and 39.7 at 3° from a, with a harmonic mean of 26.3."]}, "run_times": {"this_property": ["r²SCAN single point with band energies, 5 runs (18 atoms, 160 k-points): from 19 s (bands at 86 k-points) to 52 s (bands at 320 k-points) on 16 vCPUs (AMD EPYC), summing to 3.3 min.", "BoltzTraP2, band interpolation and Boltzmann transport, 3 runs (18 atoms, 8 bands): from 3 s (86 irreducible k-points) to 5 s (557 irreducible k-points) on 4 vCPUs (Intel Xeon), summing to 13 s.", "Together these used 54 vCPU-minutes."]}}